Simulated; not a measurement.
{"formula": "TmAgSn", "space_group": "P-62m", "property": "orbital make-up of the electronic states", "method": {"name": "r²SCAN, with Löwdin's projections of the states", "program": "our DFT code", "known_error": "In our tests on 61 crystals, our DFT code and VASP agreed within 0.05 eV on a centre and 1 point on a share nine times in ten, but another choice of orbitals often changes a share by 10 to 60% of itself, and typically moves a centre by 0.1 eV, or by 0.3 for an early metal's d and 0.7 for a metal's p."}, "notes": ["Our DFT code projects the states on free atoms' orbitals, made orthogonal by Löwdin's method, and our own script averages over energy, so counts and shares are approximate.", "A shell's centre is the mean energy of the middle 80% of its filled states, over all its element's atoms, and its marks are the means around their 10% and 90% points. Its count includes its share of the bonds, so a formally empty shell has one too.", "Energies are from the Fermi level, and states are counted down to −12 eV, or −17 for Tm 5d, Sn 5s and Sn 5p. A shell may have gaps between its marks, so its centre is a mean and needn't be a level. Weight in a distant band can pull a mark far out, and the centre too.", "Densities of states are of both spins, and are converged to about 5%, except beside narrow peaks and in dips. Those at the Fermi level are averaged over about 0.1 eV, so beside a steep edge they take in its tail.", "The rest of the states lies in shells that aren't named, such as most elements' outer s, or in no orbital, as between the atoms. Most metals' empty p shells aren't projected on, so their neighbours' counts and shares take in part of that weight.", "The d shell of Tm is wide enough to take in part of the neighbours' states, so its weight in the filled states and at the Fermi level can be too high.", "These states are calculated without spin–orbit coupling, which would split Sn 5p.", "The remaining notes are on the crystal's structure and ground state.", "A real form can lie above another if it is made at high pressure or temperature. DFT can also misrank two forms, as r²SCAN puts rutile above anatase, and hcp Co above bcc.", "Tm is calculated as trivalent, with its 4f electrons held in the core, so their moment and levels are left out. Its PAW file is pslibrary's, regenerated with an added f projector that was set by agreement with VASP.", "The ground state's values with spin–orbit coupling are our DFT code's without it, plus the changes that VASP finds in r²SCAN, since our DFT code can't add it with our PAW files that hold 4f electrons in the core."], "structure": {"cell": {"a": 7.308, "c": 4.433}, "sites": [["Tm", "3f", 0.4297, 0, 0], ["Ag", "3g", 0.753, 0, 0.5], ["Sn", "1a", 0, 0, 0], ["Sn", "2d", "1/3", "2/3", 0.5]], "relaxed_in": "r²SCAN", "starting_structure": "a calculated one from the Materials Project"}, "values": {"filled_shells": {"Tm 5d": {"electrons_per_atom": 2.1, "centre_eV": -2.5, "lower_mark_eV": -7.0, "upper_mark_eV": -0.7}, "Ag 4d": {"electrons_per_atom": 9.8, "centre_eV": -5.34, "lower_mark_eV": -6.0, "upper_mark_eV": -4.3}, "Sn 5s": {"electrons_per_atom": 1.4, "centre_eV": -8.07, "lower_mark_eV": -9.2, "upper_mark_eV": -3.7}, "Sn 5p": {"electrons_per_atom": 3.3, "centre_eV": -2.73, "lower_mark_eV": -5.7, "upper_mark_eV": -0.9}}, "states_at_the_fermi_level_per_eV_per_atom": 0.13, "mean_states_per_eV_per_atom_in_ranges_from_the_fermi_level": {"−1.5 to 0 eV": 0.41, "−0.3 to 0 eV": 0.12, "0 to 0.3 eV": 0.13, "0 to 1.5 eV": 0.48}, "shares_at_the_fermi_level_percent": {"Tm 5d": 66, "Sn 5p": 22, "Ag 4d": 4, "Sn 5s": 1, "the rest": 6}, "states_at_the_fermi_level_per_eV_per_atom_of_its_element": {"Tm 5d": 0.26, "Ag 4d": 0.017, "Sn 5s": 0.003, "Sn 5p": 0.089}}, "ground_state": {"method": "r²SCAN", "program": "our DFT code", "energy_above_hull_meV_per_atom": 21, "magnetic_order_without_4f_moments": "none"}, "notes_on_the_results": {"notes": ["Within 1.5 eV of the Fermi level the density of states, per eV and atom and averaged over about 0.1 eV, is highest (0.88) at +1.35 eV. Within 1.5 eV of the Fermi level it is lowest (0.12) at −0.10 eV.", "The remaining notes are on the crystal's structure and ground state.", "The crystal lies 21 meV per atom above another structure of this formula, one from the Materials Project in space group P6_3mc."]}, "run_times": {"this_property": ["Our DFT code, r²SCAN single point with density of states (9 atoms, 288 k-points, 1,815-point k-mesh for the density of states): 30 s on 16 vCPUs (AMD EPYC)."]}}